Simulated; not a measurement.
{"formula": "C24H16F4N2O4", "space_group": "P-1", "property": "orbital make-up of the electronic states", "method": {"name": "r²SCAN+rVV10, with Löwdin's projections of the states", "program": "our DFT code", "known_error": "In our tests on 61 crystals, our DFT code and VASP agreed within 0.05 eV on a centre and 1 point on a share nine times in ten, but another choice of orbitals often changes a share by 10 to 60% of itself, and typically moves a centre by 0.1 eV, or by 0.3 for an early metal's d and 0.7 for a metal's p."}, "notes": ["Our DFT code projects the states on free atoms' orbitals, made orthogonal by Löwdin's method, and our own script averages over energy, so counts and shares are approximate.", "A shell's centre is the mean energy of the middle 80% of its filled states, over all its element's atoms, and its marks are the means around their 10% and 90% points. Its count includes its share of the bonds, so a formally empty shell has one too.", "What a shell has below the lowest energy that is counted, as in the 2s bands of N, O and F, is left out, so its count can be short.", "Energies are from the valence-band top, and states are counted down to −12 eV. A shell may have gaps between its marks, so its centre is a mean and needn't be a level. Weight in a distant band can pull a mark far out, and the centre too.", "The shares of the highest filled and the lowest empty state are means over any states that are degenerate with them. Those within 0.3 eV can differ, since a flatter band nearby can outweigh that state.", "The rest of the states lies in shells that aren't named, such as most elements' outer s, or in no orbital, as between the atoms.", "The remaining notes are on the crystal's structure and ground state.", "In a crystal of molecules, the gap in r²SCAN+rVV10 was typically 35 to 45% narrower than by G₀W₀ in our tests."], "values": {"filled_shells": {"C 2p": {"electrons_per_atom": 2.7, "centre_eV": -4.72, "lower_mark_eV": -9.6, "upper_mark_eV": -0.6}, "H 1s": {"electrons_per_atom": 0.7, "centre_eV": -5.65, "lower_mark_eV": -9.9, "upper_mark_eV": -2.9}, "O 2p": {"electrons_per_atom": 4.7, "centre_eV": -3.03, "lower_mark_eV": -7.4, "upper_mark_eV": -0.2}, "N 2p": {"electrons_per_atom": 3.6, "centre_eV": -3.95, "lower_mark_eV": -9.7, "upper_mark_eV": -0.7}, "F 2p": {"electrons_per_atom": 5.2, "centre_eV": -5.75, "lower_mark_eV": -9.0, "upper_mark_eV": -2.8}}, "shares_within_0.3_eV_of_the_valence_band_top_percent": {"C 2p": 49, "O 2p": 42, "F 2p": 7, "the rest": 2}, "shares_within_0.3_eV_of_the_conduction_band_bottom_percent": {"C 2p": 69, "N 2p": 26, "O 2p": 1, "the rest": 3}, "shares_of_the_highest_filled_state_percent": {"C 2p": 82, "F 2p": 12, "O 2p": 5, "the rest": 1}, "shares_of_the_lowest_empty_state_percent": {"C 2p": 67, "N 2p": 30, "O 2p": 1, "the rest": 3}}, "structure": {"cell": {"a": 6.794, "b": 6.766, "c": 10.874, "alpha": 91.38, "beta": 89, "gamma": 71.94}, "sites": [["C", "2i", 0.006, 0.4714, 0.3212], ["C", "2i", 0.01, 0.2964, 0.3862], ["C", "2i", 0.1787, 0.1925, 0.4538], ["C", "2i", 0.1774, 0.5432, 0.3187], ["C", "2i", 0.183, 0.7264, 0.2461], ["C", "2i", 0.2562, 0.2016, 0.0682], ["C", "2i", 0.2915, 0.3687, 0.0115], ["C", "2i", 0.3492, 0.265, 0.4544], ["C", "2i", 0.3486, 0.4361, 0.3867], ["C", "2i", 0.3782, 0.7233, 0.8961], ["C", "2i", 0.4264, 0.8859, 0.8418], ["C", "2i", 0.4782, 0.4111, 0.0291], ["H", "2i", 0.1154, 0.1617, 0.0533], ["H", "2i", 0.1737, 0.0592, 0.5055], ["H", "2i", 0.1737, 0.4608, 0.9529], ["H", "2i", 0.2293, 0.7041, 0.8784], ["H", "2i", 0.3157, 0.9928, 0.7846], ["H", "2i", 0.3553, 0.9054, 0.2107], ["H", "2i", 0.4815, 0.1891, 0.5092], ["H", "2i", 0.4824, 0.4902, 0.3844], ["O", "2i", 0.0488, 0.8131, 0.1744], ["O", "2i", 0.349, 0.7807, 0.2673], ["N", "2i", 0.3937, 0.0775, 0.1414], ["F", "2i", 0.1584, 0.7684, 0.6161], ["F", "2i", 0.1684, 0.4323, 0.7362]], "relaxed_in": "r²SCAN+rVV10", "starting_structure": "a measured one from the Crystallography Open Database"}, "ground_state": {"method": "r²SCAN+rVV10", "program": "our DFT code", "energy_above_hull_meV_per_atom": 288, "magnetic_order": "none"}, "notes_on_the_results": {"notes": ["The remaining notes are on the crystal's structure and ground state.", "Its volume ends 7% smaller than in the measured structure from which it began. The calculation leaves out thermal and zero-point expansion."]}, "run_times": {"this_property": ["Our DFT code, r²SCAN+rVV10 single point with density of states (50 atoms, 48 k-points, 405-point k-mesh for the density of states): 2.7 min on 16 vCPUs (Intel Xeon)."]}}